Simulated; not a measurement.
{"formula": "MgZnGeO4", "space_group": "P4_122", "property": "effective masses", "method": {"name": "r²SCAN without spin–orbit coupling or phonons, as the bare bands' conductivity masses, averaged over each edge's carriers at 300 K", "program": "The DFT code and BoltzTraP2 26.3.1", "known_error": "In our tests against HSE06 with spin–orbit coupling, r²SCAN's mean masses were 8% off for the electrons of 12 semiconductors and 13% off for the holes of nine, which were mostly too light."}, "notes": ["A carrier's mass is the harmonic mean over directions.", "The distance to the next band is the least at one k-point, among the states within 0.1 eV of the edge.", "The remaining notes are on the crystal's structure and ground state.", "The gap in r²SCAN is typically 20 to 30% too narrow, by our tests."], "caution": "The crystal's structure or ground state is in some doubt; see the notes after the results.", "structure": {"cell": {"a": 5.86, "c": 8.291}, "sites": [["Mg", "4a", 0, 0.2515, 0], ["Zn", "4b", 0.5, 0.2509, 0], ["Ge", "4c", 0.2478, 0.2478, 0.375], ["O", "8d", 0.0015, 0.2467, 0.2491], ["O", "8d", 0.2468, 0.5022, 0.0027]], "relaxed_in": "r²SCAN", "starting_structure": "a calculated one from the Open Quantum Materials Database"}, "values": {"electron_mass_mₑ": 0.32, "electron_density_of_states_mass_mₑ": 0.31, "effective_density_of_conduction_states_at_300_K_per_cm3": 4.4e+18, "conduction_bottom_at": "Γ", "distance_to_the_next_conduction_band_eV": 1.67, "hole_mass_mₑ": 2.4, "hole_masses_by_direction_mₑ": {"in the ab plane": 1.6, "along c": 31}, "hole_density_of_states_mass_mₑ": 4.5, "effective_density_of_valence_states_at_300_K_per_cm3": 2.4e+20, "valence_top_at": "Γ", "distance_to_the_next_valence_band_eV": 0.0}, "ground_state": {"method": "r²SCAN", "program": "dft", "energy_above_hull_meV_per_atom": 33, "magnetic_order": "none"}, "notes_on_the_results": {"notes": ["The remaining notes are on the crystal's structure and ground state.", "The crystal lies 33 meV per atom above another structure of this formula, one from OQMD in space group P4_122 too but with its atoms arranged differently."]}, "run_times": {"this_property": ["r²SCAN single point with band energies, 5 runs (28 atoms, 36 k-points): from 11 s (bands at 30 k-points) to 76 s (bands at 320 k-points) on 16 vCPUs, summing to 3.3 min.", "r²SCAN single point with band energies, 2 runs (28 atoms, 36 k-points): 25 s (bands at 17 k-points) and 27 s (bands at 1 k-point) on 4 vCPUs (Intel Xeon).", "BoltzTraP2, band interpolation and Boltzmann transport (28 atoms, 8 bands, 261 irreducible k-points): 18 s on 4 vCPUs (Intel Xeon).", "Together these used 57 vCPU-minutes."]}}